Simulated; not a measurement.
{"formula": "MnFe3B4", "space_group": "Pmm2", "property": "surface energy and work function", "of": {"face": "(1 1 1)", "terminations": ["2 B, with 2 Fe at 0.16 Å beneath it as cut", "2 B, with MnFe at 0.16 Å beneath it as cut"]}, "method": {"name": "r²SCAN on a slab", "program": "dft", "known_error": "In our r²SCAN tests on four faces of Fe and Ni, work functions were 0.25 to 1.0 eV too low, and Fe's mean surface energy matched measurement; other magnets' are untested."}, "notes": ["The slab was started in the crystal's magnetic order, and no other was tried at the face.", "The surface stress is rough: in our test on one face of a metal, it went from 0.8 to 1.9 N/m with the mesh and the thickness.", "The moments are sizes, for each element's outermost atoms, however deep those lie. Each is within a sphere whose radius is about 0.4 of its atom's shortest bond, so a change in that bond at the face changes the value by that alone.", "The slab's two sides differ, so its energy and stress are their means, and any pair of numbers is in the order of the terminations.", "The slab is bare and stoichiometric. A learned potential (PET-OMat) chose its cut and starting positions, from which r²SCAN relaxed it, with its middle held. A reconstruction may have been missed, and no other thickness was tried.", "The remaining notes are on the crystal's structure and ground state.", "r²SCAN puts the magnetic metals Cr, Fe and Co too low in energy beside many of their compounds, so one that has been made can seem unstable, most of all where that element is among its competing phases.", "r²SCAN can give a metal moments that are too large, or that the real one lacks, and can choose the wrong order."], "values": {"mean_surface_energy_J_per_m2": 2.23, "work_function_eV": [5.01, 4.9], "mean_tensile_surface_stress_averaged_over_directions_N_per_m": 4.2, "outer_atoms_move_out_from_slab_middle_A": [{"B": -0.04}, {"B": -0.03}], "moment_within_spheres_of_topmost_atoms_μB": [{"Fe": 2.33, "Mn": 2.47}, {"Fe": 2.41, "Mn": 2.93}], "their_moment_within_spheres_in_the_crystal_μB": [{"Fe": 2.04, "Mn": 2.41}, {"Fe": 2.05, "Mn": 2.41}]}, "structure": {"cell": {"a": 2.926, "b": 2.935, "c": 7.627}, "sites": [["Mn", "1a", 0, 0, 0], ["Fe", "1b", 0, 0.5, 0.4998], ["Fe", "1c", 0.5, 0, 0.2937], ["Fe", "1d", 0.5, 0.5, 0.7914], ["B", "1a", 0, 0, 0.7121], ["B", "1b", 0, 0.5, 0.2133], ["B", "1c", 0.5, 0, 0.5802], ["B", "1d", 0.5, 0.5, 0.0807]], "relaxed_in": "r²SCAN", "starting_structure": "a guess, made by putting other elements into another crystal's structure, and relaxing or resizing it with learned potentials", "slab": {"atoms": 48, "thickness_A": 12.0, "surface_cell": {"a": 4.14, "b": 8.17, "gamma": 104.7}}}, "ground_state": {"method": "r²SCAN", "program": "dft", "energy_above_hull_meV_per_atom": 2, "magnetic_order": "ferromagnetic"}, "notes_on_the_results": {"notes": ["The cut breaks 27.5 Fe–B (2.16 to 2.19 Å), 27.5 Fe–Fe (2.60 to 2.94 Å), 9.2 Mn–B (2.16 to 2.19 Å), 9.2 Mn–Fe (2.61 to 2.68 Å), 6.1 B–B (1.78 Å) and 6.1 Mn–Mn (2.93 to 2.94 Å) bonds per nm², for the two new faces together."]}, "run_times": {"this_property": ["The learned potential PET-OMat, first guess at the structure, which DFT may not use (8 atoms): 14 s on 4 vCPUs (AMD EPYC).", "The learned potential PET-OMat, screening and relaxations of candidate slabs, 3 runs (at most 96 atoms): from 27 s (1 face) to 2.5 min (13 faces) on 16 vCPUs (Intel Xeon), summing to 3.5 min.", "r²SCAN relaxation in a fixed cell, 3 runs (spin-polarised, cell with vacuum): from 98 s (16 atoms, 169 k-points, 12 steps) to 3.7 min (48 atoms, 45 k-points, 5 steps) on 16 vCPUs (Intel Xeon), summing to 7.6 min.", "r²SCAN single point, 6 runs (spin-polarised): from 17 s (8 atoms, 3,496 k-points) to 3.7 min (48 atoms, 98 k-points, cell with vacuum) on 16 vCPUs, summing to 8.5 min.", "Together these used 5.2 vCPU-hours.", "These runs were for 3 cuts of its faces together."]}}